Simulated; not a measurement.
{"formula": "Pt4Cd3Al", "space_group": "P4/mmm", "property": "optical response and colour of a metal", "method": {"name": "r²SCAN", "program": "dft", "known_error": "In our tests on 21 metals, its reflectance near 633 nm missed the measured one by 4 percentage points in the median, but by 19 to 28 in copper, TiN and AuAl₂, and in an earlier test by 38 in VN."}, "notes": ["The spectrum is that of independent particles, without local fields or spin–orbit coupling. The free electrons' damping isn't calculated, but taken as 0.1 eV. The transitions between bands are smeared by 0.1 eV, and their lifetimes, which would smooth peaks and dips, are left out.", "A reflectance is a flat surface's at normal incidence, and the colour is that of its mirror reflection in daylight. They and ε are means over polarisations. The film is free-standing and has that mean ε, and the sunlight is AM1.5G. The sphere is far smaller than the wavelength, and a value for a range is a mean over photon energy.", "The lowest plasmon is taken as the first energy at which ε₁ rises through zero with an ε₂ under 2, or under 5 if that zero is sharp."], "structure": {"cell": {"a": 2.938, "c": 15.133}, "sites": [["Pt", "2g", 0, 0, 0.1295], ["Pt", "2g", 0, 0, 0.3969], ["Cd", "1c", 0.5, 0.5, 0], ["Cd", "2h", 0.5, 0.5, 0.2581], ["Al", "1d", 0.5, 0.5, 0.5]], "relaxed_in": "r²SCAN", "starting_structure": "a calculated one from the Alexandria database"}, "values": {"unscreened_plasma_energy_of_free_electrons_eV": 6.3, "least_unscreened_plasma_energy_over_polarisations_eV": 6.13, "polarisation_of_plasmon_and_onset": "none, as they are those of the mean ε", "lowest_plasmon_eV": null, "interband_onset_eV": null, "reflectance_percent": {"450 nm": 50, "550 nm": 55, "633 nm": 60, "650 nm": 61}, "permittivity_at_633_nm": {"ε1": -6.4, "ε2": 14}, "interband_ε2": {"0.5 eV": 81, "0.75 eV": 41, "1 eV": 24, "1.25 eV": 21, "1.5 eV": 15, "2 eV": 13, "3 eV": 10, "5 eV": 6.4}, "plasmonic_quality_−ε1/ε2_at_633_nm": 0.46, "colour_CIELAB": {"L*": 79, "a*": 4, "b*": 6, "C*": 7}, "sunlight_absorbed_by_an_opaque_piece_percent": 34, "daylight_through_a_10_nm_film_percent": 34, "width_of_hyperbolic_range_eV": 0.0, "absorption_of_a_small_sphere_in_water_um2_per_um3": {"400 to 700 nm": 21, "700 to 1350 nm": 5.1}, "mean_interband_ε2_from_800_to_2500_nm": 32}, "ground_state": {"method": "r²SCAN", "program": "dft", "energy_above_hull_meV_per_atom": 0, "magnetic_order": "none"}, "notes_on_the_results": {"notes": ["The free electrons' plasma energy is 6.30 eV (6.1 across c and 6.6 along c). The mean ε₁ first rises through zero at 6.94 eV, but with an ε₂ of 4.5 that is too damped to count as a plasmon. With such a loss a zero counts only if its width is under a fifth of its energy, and this one's width is more than that energy. The mean ε has no plasmon up to 24 eV.", "Up to 8 eV, the mean ε₂ of the transitions between bands has a local peak of 88 at 0.4 eV. It is already over 1 at 0.3 eV, the lowest energy that is looked at, so no onset is given.", "At 633 nm, by axis, ε is −3.9 + 15i across c and −11 + 11i along c. Depending on the polarisation, it reflects 55% across c and 70% along c, a contrast of 15 points.", "The absorption of a small sphere of it in water has no strong, clear peak between 0.5 and 5 eV, but rises to 67 μm² per μm³ by 5 eV. The sphere's plasmon needs ε₁ near −3.5 and a small ε₂.", "From 6.43 eV to 7.38 eV, ε₁ is negative for one polarisation and positive for another, and that is the widest of several such stretches. But to count as hyperbolic it has to be larger in size than ε₂ in both, and no such range is 0.05 eV wide. Within that stretch it comes nearest at 6.80 eV, where ε is −0.46 + 4.7i across c and 0.53 + 4.2i along c."]}, "run_times": {"this_property": ["r²SCAN single point with independent-particle optics (8 atoms, 484 k-points, 242-point k-mesh for the optics, 130 bands, k·p interpolation between the k-points): 2.6 min on 4 vCPUs (Intel Xeon)."]}}